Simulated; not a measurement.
{"material": "R-3m PtCoO₂(01-12) on R-3m LiPb(11-20)", "family": "joints between two conductors", "design": {"substrate": "LiPb", "film": "PtCoO2", "fit": 1}, "method": "One abrupt interface between two stoichiometric slabs in vacuum, at 0 K, with the film strained to the substrate. Indices are on the axes of each space group's standard setting. Each crystal was relaxed beforehand in r²SCAN+rVV10 in VASP. The learned potential PET-MAD ranked its faces and endings, and with D3 chose the arrangement, and but for magnetic metals and some other magnets set the film's thinning and inner displacements and each slab's far face, which DFT holds as they are. r²SCAN+rVV10 in our DFT code (PAW, 480 eV, dipole correction) relaxed up to 6 Å on each side of the interface, and the same atoms of each slab alone, for up to three pairs of endings. The values are those of the pair with the highest work of separation less the cost of its two cuts, which is the potential's less what the bare slabs gain in DFT.", "check_against_measurements": {"summary": "The works were compared with published values for 30 pairs. The 6 pairs of solid elements, whose values rest on estimated surface energies, were 0.27 J/m² off (root mean square), but the 24 of a metal on a carbide, nitride or boride, mostly measured as liquid drops and then raised by 28% (the median by which the solid metals' calculated surface energies exceed their liquids' measured surface tensions), were 1.3 J/m² too high on average, and their differences hardly beat predicting none (1.15 against 1.26 J/m²). The work functions of 41 faces, nearly all of elements, were 0.31 eV off, and 0.11 eV too low on average. Works between other compounds, and the distance, are unchecked. About a fifth of the library was added after this comparison: most of its magnets, ordered alloys and semimetals, every crystal of over 24 atoms, and those with Pr, Nd or a noble gas.", "properties": {"work of separation": {"bar": "missed, with an error in a change of 1.18 J/m², against a bar of 0.45 and 1.44 for predicting no change", "least_change_taken_as_resolved": "1.45 J/m²"}, "contact potential": {"bar": "missed, with an error in a change of 0.41 eV, against a bar of 0.30 and 0.82 for predicting no change", "least_change_taken_as_resolved": "0.45 eV"}}}, "warnings": ["Nothing tests how far the two crystals would react in time, or whether this interface could be grown. Other faces, endings or oxygen contents can give very different values."], "caution": "Some of these results are doubtful; see the notes after them.", "substrate": {"formula": "LiPb", "space_group": "R-3m", "lattice_lengths_A": [4.973, 4.973, 6.115], "face": "(11-20)", "cells_in_the_ending": 1, "outer_planes_before_relaxing": "LiPb, LiPb at 2.5 Å", "on_the_relaxed_bare_face": "each element's outermost atom lies at a depth of 0.0 Å for Li and 0.0 Å for Pb", "bare_work_function_eV": 3.86}, "film": {"formula": "PtCoO2", "space_group": "R-3m", "lattice_lengths_A": [2.815, 2.815, 17.819], "face": "(01-12)", "cells_in_the_ending": 1, "outer_planes_before_relaxing": "O, PtCo at 0.5 Å, O at 1.1 Å, O at 2.4 Å", "on_the_relaxed_bare_face": "each element's outermost atom lies at a depth of 0.0 Å for O, 0.5 Å for Co and 0.6 Å for Pt", "note": "The lattice lengths are the unstrained crystal's, and the bare levels the strained film's.", "bare_work_function_eV": 5.07}, "fit": "3 cells of PtCoO₂(01-12) on 3 of LiPb(11-20), with [01-1-1] along [0001], in 52.7 Å² and 90 atoms; the film is strained by +2.0% and −0.7% in the plane and −0.3% along its normal", "values": {"work_of_separation_J_per_m2": 2.07, "shortest_distance_across_A": 1.93, "contact_potential_eV": 1.21}, "standard_errors": {}, "definitions": {"work_of_separation_J_per_m2": "The energy to part the interface into two relaxed slabs, with the film still strained.", "shortest_distance_across_A": "The shortest distance between an atom of the substrate and one of the film.", "contact_potential_eV": "The film's work function less the substrate's, on the bare faces that join."}, "search": ["the learned potential PET-MAD, with D3's dispersion, relaxed 32 placings, and has a work of separation of 2.27 J/m² for this one", "LiPb ends, before relaxing and in one cell of its face, in LiPb, LiPb at 2.5 Å", "PtCoO₂ ends, before relaxing and in one cell of its face, in O, PtCo at 0.5 Å, O at 1.1 Å, O at 2.4 Å"], "other_endings": [], "bonding": "shortest distance across 1.93 Å (O–Li, the film's atom first); contacts within 1.17 times their covalent radii and 0.7 Å of both atoms' shortest: O–Li 11.4 per nm² at 1.93–2.00 Å, Co–Li 5.7 per nm² at 2.36–2.57 Å, Pt–Li 3.8 per nm² at 2.58–2.59 Å, Co–Pb 5.7 per nm² at 2.67–2.75 Å, Pt–Pb 7.6 per nm² at 2.91–3.02 Å", "structure": {"cell_A": [[3.54, 4.986, 0.0], [-7.023, 4.986, 0.0], [0.0, 0.0, 35.84]], "symbols": "Li Pb Li Pb Li Pb Li Pb Li Pb Li Pb Li Pb Li Pb Li Pb Li Pb Li Pb Li Pb Li Pb Li Pb Li Pb O Co Pt O O Co Pt O O Co Pt O O Co Pt O O Co Pt O O Co Pt O O Co Pt O O Co Pt O O Co Pt O O Co Pt O O Co Pt O O Co Pt O O Co Pt O O Co Pt O O Co Pt O", "substrate_atoms": 30, "positions_from_the_learned_potential_A": [[-3.51, 5.0, 6.87], [-1.74, 7.49, 6.88], [-3.49, 7.49, 9.4], [-1.75, 5.0, 9.32], [-3.5, 4.99, 11.84], [-1.73, 7.48, 11.84], [-3.6, 7.41, 14.2], [-1.82, 4.88, 14.26], [-3.78, 4.39, 17.4], [-1.84, 7.21, 16.48], [-0.01, 0.01, 6.87], [1.76, 2.51, 6.88], [0.01, 2.51, 9.4], [-5.27, 5.0, 9.32], [-7.02, 4.99, 11.84], [-5.25, 7.48, 11.84], [0.23, 2.63, 14.49], [-5.27, 4.9, 14.38], [-6.4, 5.64, 17.26], [-4.68, 7.91, 16.97], [0.01, 5.0, 6.87], [-1.76, 2.51, 6.88], [-3.51, 2.51, 9.4], [1.77, 5.0, 9.32], [0.02, 4.99, 11.84], [-1.75, 2.49, 11.84], [0.02, 7.41, 14.24], [1.94, 5.15, 14.28], [-1.72, 2.33, 17.27], [-0.13, 4.74, 17.02], [-2.29, 4.01, 28.97], [-0.51, 4.04, 28.46], [-3.38, 2.48, 28.42], [-0.97, 5.86, 28.01], [-0.74, 3.71, 26.66], [-1.26, 5.46, 26.17], [-1.86, 2.13, 26.13], [0.56, 5.54, 25.64], [-1.56, 5.04, 24.35], [0.26, 5.13, 23.83], [-2.68, 3.46, 23.83], [-0.25, 6.88, 23.31], [-0.03, 4.71, 22.02], [-0.55, 6.46, 21.49], [-1.15, 3.12, 21.53], [1.28, 6.55, 20.98], [-0.86, 6.05, 19.69], [0.96, 6.1, 19.12], [-1.98, 4.46, 19.2], [-3.07, 2.89, 18.51], [-4.63, 5.67, 28.97], [-2.85, 5.7, 28.46], [-5.72, 4.14, 28.42], [-3.32, 7.52, 28.01], [-3.08, 5.37, 26.66], [-3.6, 7.12, 26.17], [-4.2, 3.8, 26.13], [-1.78, 7.21, 25.64], [-3.9, 6.7, 24.35], [-2.08, 6.79, 23.83], [-5.02, 5.12, 23.83], [-2.59, 8.54, 23.31], [-2.37, 6.37, 22.02], [-2.89, 8.12, 21.49], [-3.5, 4.79, 21.53], [-1.06, 8.21, 20.97], [-3.18, 7.69, 19.68], [-1.36, 7.79, 19.09], [-4.31, 6.11, 19.2], [-5.43, 4.55, 18.5], [0.05, 2.34, 28.97], [-5.19, 7.37, 28.46], [-1.03, 0.82, 28.42], [1.37, 4.2, 28.01], [-5.42, 7.03, 26.66], [1.08, 3.8, 26.17], [-6.54, 5.46, 26.13], [-4.12, 8.87, 25.64], [0.78, 3.38, 24.35], [-4.42, 8.45, 23.83], [-0.33, 1.8, 23.83], [2.09, 5.21, 23.31], [-4.71, 8.03, 22.02], [1.79, 4.79, 21.5], [-5.84, 6.44, 21.54], [-3.41, 9.87, 20.97], [1.48, 4.35, 19.69], [-3.73, 9.41, 19.11], [0.34, 2.75, 19.19], [-0.77, 1.19, 18.48]], "relaxed_positions_A": [[-3.51, 5.0, 6.87], [-1.74, 7.49, 6.88], [-3.49, 7.49, 9.4], [-1.75, 5.0, 9.32], [-3.5, 4.99, 11.84], [-1.73, 7.48, 11.84], [-3.6, 7.44, 14.2], [-1.81, 4.82, 14.37], [-3.8, 4.38, 17.38], [-1.87, 7.19, 16.48], [-0.01, 0.01, 6.87], [1.76, 2.51, 6.88], [0.01, 2.51, 9.4], [-5.27, 5.0, 9.32], [-7.02, 4.99, 11.84], [-5.25, 7.48, 11.84], [0.31, 2.64, 14.53], [-5.26, 4.88, 14.41], [-6.42, 5.62, 17.25], [-4.69, 7.93, 16.97], [0.01, 5.0, 6.87], [-1.76, 2.51, 6.88], [-3.51, 2.51, 9.4], [1.77, 5.0, 9.32], [0.02, 4.99, 11.84], [-1.75, 2.49, 11.84], [-0.03, 7.4, 14.22], [1.92, 5.25, 14.38], [-1.74, 2.33, 17.23], [-0.1, 4.76, 17.05], [-2.29, 4.02, 28.97], [-0.5, 4.06, 28.47], [-3.37, 2.49, 28.42], [-0.97, 5.87, 28.02], [-0.73, 3.72, 26.67], [-1.25, 5.48, 26.18], [-1.85, 2.15, 26.13], [0.57, 5.56, 25.64], [-1.55, 5.05, 24.35], [0.27, 5.14, 23.84], [-2.67, 3.48, 23.84], [-0.24, 6.89, 23.32], [-0.03, 4.72, 22.03], [-0.54, 6.48, 21.49], [-1.15, 3.13, 21.54], [1.29, 6.56, 20.99], [-0.86, 6.06, 19.7], [0.95, 6.1, 19.11], [-1.99, 4.45, 19.24], [-3.07, 2.9, 18.51], [-4.63, 5.68, 28.97], [-2.84, 5.72, 28.47], [-5.71, 4.15, 28.42], [-3.31, 7.54, 28.02], [-3.08, 5.39, 26.67], [-3.59, 7.14, 26.18], [-4.19, 3.81, 26.13], [-1.77, 7.22, 25.64], [-3.89, 6.71, 24.35], [-2.07, 6.8, 23.84], [-5.01, 5.14, 23.84], [-2.59, 8.55, 23.32], [-2.37, 6.38, 22.02], [-2.88, 8.14, 21.49], [-3.49, 4.8, 21.52], [-1.06, 8.23, 20.97], [-3.18, 7.7, 19.69], [-1.37, 7.78, 19.07], [-4.32, 6.1, 19.23], [-5.43, 4.56, 18.51], [0.06, 2.36, 28.97], [-5.18, 7.38, 28.47], [-1.03, 0.83, 28.42], [1.37, 4.21, 28.02], [-5.42, 7.05, 26.67], [1.09, 3.81, 26.18], [-6.54, 5.47, 26.13], [-4.11, 8.88, 25.64], [0.79, 3.39, 24.35], [-4.41, 8.46, 23.84], [-0.33, 1.81, 23.84], [2.1, 5.23, 23.32], [-4.71, 8.04, 22.03], [1.8, 4.81, 21.5], [-5.84, 6.46, 21.55], [-3.4, 9.89, 20.99], [1.48, 4.36, 19.71], [-3.74, 9.4, 19.09], [0.33, 2.75, 19.23], [-0.77, 1.2, 18.49]], "largest_force_eV_per_A": 0.02}, "notes_on_the_results": {"warnings": ["The joined cell has rearranged, moving an atom of Li in LiPb by 3.0 Å, and another search could end elsewhere."]}, "run_times": ["structure search with the learned potential PET-MAD and D3 (90 atoms): 222 s on 16 vCPUs (AMD EPYC).", "r²SCAN+rVV10 relaxation of a slab in our DFT code, 3 runs (30 to 90 atoms): 39 to 221 s each on 16 vCPUs (AMD EPYC).", "r²SCAN+rVV10 single point of a slab in our DFT code, 3 runs (30 to 90 atoms): 34 to 168 s each on 16 vCPUs (AMD EPYC, Intel Xeon)."]}